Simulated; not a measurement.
{"formula": "CuNiCr2O8", "space_group": "C2/m", "property": "surface energy and band edges", "of": {"face": "(1 1 0)", "termination": "O, with Cr at 1.68 Å and 3 O at 2.23 Å beneath it as cut"}, "method": {"name": "r²SCAN+U (U = 2.4 eV on Ni and 1 eV on Cr) on a slab, with HSE06 for the band edges that are marked so", "program": "dft", "known_error": "Magnets with a gap are untested, and on ten faces of other crystals ionisation energies were on average 0.8 eV too low in r²SCAN and 0.4 eV off in HSE06, and up to 1.7 and 1.1 too low. No slab in those tests had a U."}, "notes": ["The slab was started in the crystal's magnetic order, and no other was tried at the face.", "The moments are sizes, for each element's outermost atoms, however deep those lie. Each is within a sphere whose radius is about 0.4 of its atom's shortest bond, so a change in that bond at the face changes the value by that alone.", "The cut isn't flat, but goes round some atoms.", "The cut breaks 6.5 Cu–O (2.14 Å) and 6.5 Ni–O (2.05 Å) bonds per nm², for the two new faces together.", "With a U, the d or f electrons at a face may have several states, and no other was sought.", "The slab is bare and stoichiometric. A learned potential (PET-OMat) chose its cut and starting positions, from which r²SCAN+U relaxed it, with its middle held. A reconstruction may have been missed.", "The remaining notes are on the crystal's structure and ground state.", "r²SCAN binds monovalent Cu in oxides too weakly against divalent Cu and the metal, by about 0.1 eV for each Cu atom in our test against measurement. So it makes Cu₂O unstable against CuO and Cu, though the real one is stable.", "r²SCAN+U can choose the wrong magnetic order, or give one to a crystal that really has none."], "caution": "Some of these results are doubtful; see the notes after them.", "structure": {"cell": {"a": 8.109, "b": 5.484, "c": 6.305, "beta": 92.02}, "sites": [["Cu", "2a", 0, 0, 0], ["Ni", "2c", 0, 0, 0.5], ["Cr", "4i", 0.354, 0, 0.2566], ["O", "4i", 0.2321, 0, 0.0448], ["O", "4i", 0.244, 0, 0.4637], ["O", "8j", 0.0282, 0.2486, 0.7424]], "relaxed_in": "r²SCAN+U (U = 2.4 eV on Ni and 1 eV on Cr)", "starting_structure": "a calculated one, made by putting other elements into a structure from the Materials Project or the Crystallography Open Database and relaxing it with the learned potential PET-OMat", "slab": {"atoms": 120, "thickness_A": 22.7, "surface_cell": {"a": 6.31, "b": 9.79, "gamma": 88.3}}}, "values": {"surface_energy_J_per_m2": 0.57, "ionisation_energy_eV": 8.26, "electron_affinity_eV": 7.74, "ionisation_energy_hse06_eV": 9.51, "electron_affinity_hse06_eV": 6.99, "tensile_surface_stress_averaged_over_directions_N_per_m": 1.0, "outer_atoms_move_out_from_slab_middle_A": {"O": -0.08}, "moment_within_spheres_of_topmost_atoms_μB": {"Ni": 1.63, "Cu": 0.61}, "their_moment_within_spheres_in_the_crystal_μB": {"Ni": 1.65, "Cu": 0.65}}, "ground_state": {"method": "r²SCAN+U", "program": "dft", "energy_above_hull_meV_per_atom": 2, "magnetic_order": "antiferromagnetic", "kind_of_order_is_decided_in_this_method": false}, "notes_on_the_results": {"notes": ["The surface energy isn't converged with thickness, or else the two slabs' spins or orbitals are in different states: a thinner slab gives 0.67 J/m².", "The surface stress isn't converged with thickness: a thinner slab gives 0.7 N/m.", "The remaining notes are on the crystal's structure and ground state.", "The magnetic order is undecided, since the lowest states are too close to rank with confidence.", "The gap depends on the order: in r²SCAN+U and on the same k-points, another state, with a net moment of 1.0 μB per formula unit, has a gap that is 0.10 eV narrower.", "The crystal has moments on Cu, which has no U, and in our tests on such compounds the gap in r²SCAN+U was typically a third of HSE06's."]}, "run_times": {"this_property": ["The learned potential PET-OMat, first guess at the structure, which DFT may not use (24 atoms): 10 s on 4 vCPUs (AMD EPYC).", "The learned potential PET-OMat, screening and relaxations of candidate slabs, 4 runs: from 2.9 min (at most 96 atoms, 1 face) to 15 min (at most 96 atoms, 12 faces) on 16 vCPUs (AMD EPYC), summing to 28 min.", "r²SCAN+U relaxation in a fixed cell, 5 runs (spin-polarised, cell with vacuum): from 31 min (120 atoms, 6 k-points, 5 steps) to 2.1 h (168 atoms, 6 k-points, 8 steps) on 32 vCPUs, summing to 6.1 h.", "r²SCAN+U relaxation in a fixed cell, 3 runs (spin-polarised, cell with vacuum): from 17 min (48 atoms, 20 k-points, 5 steps) to 49 min (72 atoms, 20 k-points, 6 steps) on 16 vCPUs (AMD EPYC), summing to 89 min.", "r²SCAN+U single point, 5 runs (spin-polarised, cell with vacuum): from 10 min (120 atoms, 15 k-points) to 34 min (168 atoms, 9 k-points) on 32 vCPUs, summing to 94 min.", "r²SCAN+U single point, 10 runs (spin-polarised): from 60 s (24 atoms, 150 k-points) to 37 min (72 atoms, 30 k-points, cell with vacuum) on 16 vCPUs, summing to 2.1 h.", "r²SCAN+U single point with band energies, out of memory (168 atoms, 9 k-points, bands at 14 k-points, spin-polarised, cell with vacuum): 46 min on 32 vCPUs (Intel Xeon).", "HSE06 single point with band energies (24 atoms, 24 k-points, bands at 1 k-point, spin-polarised): 4.0 min on 16 vCPUs (AMD EPYC).", "r²SCAN+U single point with band energies (24 atoms, 24 k-points, bands at 1 k-point, spin-polarised): 62 s on 4 vCPUs (AMD EPYC).", "r²SCAN+U single point with band energies, 2 runs (spin-polarised, cell with vacuum): 11 min (120 atoms, 15 k-points, bands at 17 k-points) and 37 min (168 atoms, 9 k-points, bands at 14 k-points) on 32 vCPUs (AMD EPYC).", "r²SCAN+U single point with band energies, 2 runs (spin-polarised): 45 s (24 atoms, 72 k-points, bands at 1 k-point) and 43 min (72 atoms, 30 k-points, bands at 22 k-points, cell with vacuum) on 16 vCPUs.", "HSE06 single point, with its SCF unconverged, 2 runs (120 atoms, 4 k-points, spin-polarised, cell with vacuum): 42 to 86 min each on 32 vCPUs.", "HSE06 single point, 3 runs (spin-polarised, cell with vacuum): from 86 min (72 atoms, 6 k-points) to 4.8 h (120 atoms, 4 k-points) on 32 vCPUs, summing to 9.1 h.", "HSE06 single point (48 atoms, 9 k-points, spin-polarised, cell with vacuum): 39 min on 16 vCPUs (AMD EPYC).", "Together these used 742 vCPU-hours.", "These runs were for 4 cuts of its faces together."]}}